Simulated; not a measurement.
{"formula": "Mg2Am3Sb3O14", "space_group": "R-3m", "property": "refractive index and optical absorption", "method": {"name": "r²SCAN by independent particles, moved to HSE06's gap, without excitons, local fields, phonons or spin–orbit coupling", "program": "dft", "known_error": "We have no test on magnets, and in our tests on 54 other crystals with direct gaps over 1.2 eV, it missed the refractive index measured below the gap by 3% on average."}, "notes": ["Spin–orbit coupling, which is left out, splits a partly filled f shell, and may change the gap and this spectrum markedly.", "The onsets share the error of HSE06's gap. We have no test on such magnets, and in our tests on four magnetic dioxides of actinides HSE06 missed the measured gap by 0.3 eV on average.", "Coordinates of k are in the reciprocal axes of the conventional cell.", "The remaining notes are on the crystal's structure and ground state.", "Nearly all the compounds of Am from which the hull is built are copies of like elements' compounds, so a missing competing phase is likelier than usual.", "A partly filled 5f shell has several states in r²SCAN, and a calculation can end in one that is up to 0.1 eV per atom above the lowest, with another gap and another ranking of the magnetic orders. In our tests against measurement, r²SCAN bound trivalent americium too weakly, by about 0.8 eV for each Am atom, and tetravalent by 0.4. So it can make americium divalent where it really isn't.", "The ground state's moments on americium are the spins alone, without the orbital moments that spin–orbit coupling brings. In trivalent americium, the usual kind, the orbital moment cancels the spin, so americium may really have no moment.", "r²SCAN puts the filled 5f levels of americium too high and the empty ones too low, so the real gap may be much wider than r²SCAN's, as it was by 1.5 to 2 eV in our tests of three dioxides.", "The ground state's two gaps alone don't show whether spin–orbit coupling has inverted the bands.", "With spin–orbit coupling a gap in r²SCAN is usually too narrow, unless the bands are inverted, so it needn't be nearer the real one than the gap without.", "r²SCAN can choose the wrong magnetic order, or give one to a crystal that really has none."], "caution": "Some of these results are doubtful; see the notes after them.", "values": {"refractive_index_at_long_wavelengths": 2.01, "electronic_permittivity": 4.04, "refractive_index_at_589_nm": 2.12, "refractive_index_at_589_nm_by_polarisation": {"across c": 2.17, "along c": 2.03}, "birefringence_at_long_wavelengths": 0.057, "birefringence_at_589_nm": 0.133, "abbe_number": null, "onset_of_direct_absorption_at_1_per_μm_eV": 2.4, "onset_above_band_gap_eV": 0.05, "onset_of_direct_absorption_at_10_per_μm_eV": 2.51, "direct_absorption_at_589_nm_per_μm": 0, "efficiency_of_an_ideal_solar_cell_0.5_μm_thick_by_direct_absorption_percent": 13.8}, "structure": {"cell": {"a": 7.407, "c": 17.533}, "sites": [["Mg", "3a", 0, 0, 0], ["Mg", "3b", 0, 0, 0.5], ["Am", "9d", 0.5, 0, 0.5], ["Sb", "9e", 0.5, 0, 0], ["O", "6c", 0, 0, 0.1136], ["O", "18h", 0.1348, 0.8652, 0.6876], ["O", "18h", 0.144, 0.856, 0.4429]], "relaxed_in": "r²SCAN", "starting_structure": "a guess, made by putting other elements into another crystal's structure, with its cell estimated from like compounds, by learned potentials and a fit to DFT's volumes"}, "ground_state": {"method": "r²SCAN", "program": "dft", "energy_above_hull_meV_per_atom": 0, "magnetic_order": "ferromagnetic", "kind_of_order_is_decided_in_this_method": false}, "notes_on_the_results": {"notes": ["Every transition is moved up by 1.74 eV, which makes the least direct gap 2.39 eV, as in HSE06. The band gap in HSE06 is 2.34 eV, and without phonons nothing is absorbed between the two.", "The transition across r²SCAN's least direct gap, at a point near k = (0.03, 0, 0.44), is forbidden or nearly so: its Kane energy 2|p|²/m is under 0.01 eV. No transition at that point up to 3.0 eV higher has a mean Kane energy of 1 eV.", "The polarisations' onsets lie close together: their spread, from where one reaches 1 per μm to where all do, is 0.03 eV.", "Up to 9 eV, the mean ε₂, smoothed by 0.1 eV, has peaks of 1.1 at 2.5 eV, 1.4 at 3.0 eV, 0.54 at 3.5 eV and 2.5 at 7.5 eV.", "The mean index rises by 0.0220 from 656 to 486 nm, for an Abbe number of 51.1, which doesn't count, since the crystal absorbs at or near those wavelengths.", "Sunlight (AM1.5G) offers 8.3 mA/cm² above the band gap of 2.34 eV, of which a film 500 nm thick on a mirror, with no reflection at its front, absorbs 7.3. With only the radiative loss of a perfect absorber with that gap, a film's efficiency would be 13.8%. That is as uncertain as the absorption near the edge.", "The shift exceeds the gap that it corrects, so the strength of the absorption near the edge is uncertain. Where that absorption is strong, the index is uncertain too, even at long wavelengths. In a magnet one shift for all transitions is crude, and those within an ion's own shell, which colour many such crystals, are missing. With Am, spin–orbit coupling could lower the edge by anything from almost nothing to about 1.2 eV, and no value from this spectrum is corrected for that. If p, d or f levels of Am and Sb form a band edge, spin–orbit coupling mixes them, which can brighten a weak or forbidden transition, though not one that parity forbids. r²SCAN misplaces the f levels of Am, so the transitions from or to them are unreliable.", "The remaining notes are on the crystal's structure and ground state.", "The magnetic order is undecided, since the lowest states are too close to rank with confidence.", "The gap depends on the order: in r²SCAN and on the same k-points, another state, with opposed spins and no net moment, has a gap that is 0.10 eV wider."]}, "run_times": {"this_property": ["HSE06 single point with band energies, 2 runs (22 atoms, 3×3×3 k-mesh, bands at 5 k-points, spin-polarised): 3.3 to 6.9 min each on 16 vCPUs (Intel Xeon).", "PBEsol+U single point, 2 runs (22 atoms, 2×2×2 k-mesh, spin-polarised): 17 to 18 s each on 4 vCPUs (Intel Xeon).", "PBEsol+U search for the lowest filling of the orbitals (22 atoms, 2×2×2 k-mesh, spin-polarised, light settings): 15 s on 4 vCPUs (Intel Xeon).", "r²SCAN single point with independent-particle optics, 2 runs (22 atoms, 196 k-points, spin-polarised): 73 s (1 k-point for the optics, 64 empty bands) and 6.8 min (98 empty bands, k·p interpolation between the k-points) on 16 vCPUs.", "Together these used 4.9 vCPU-hours."]}}